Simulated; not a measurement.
{"formula": "AuIrSe4", "space_group": "P2/m", "property": "orbital make-up of the electronic states", "method": {"name": "r²SCAN, with Löwdin's projections of the states", "program": "our DFT code", "known_error": "In our tests on 61 crystals, our DFT code and VASP agreed within 0.05 eV on a centre and 1 point on a share nine times in ten, but another choice of orbitals often changes a share by 10 to 60% of itself, and typically moves a centre by 0.1 eV, or by 0.3 for an early metal's d and 0.7 for a metal's p."}, "notes": ["Our DFT code projects the states on free atoms' orbitals, made orthogonal by Löwdin's method, and our own script averages over energy, so counts and shares are approximate.", "A shell's centre is the mean energy of the middle 80% of its filled states, over all its element's atoms, and its marks are the means around their 10% and 90% points. Its count includes its share of the bonds, so a formally empty shell has one too.", "Energies are from the valence-band top, and states are counted down to −12 eV, or −17 for Se 4p. A shell may have gaps between its marks, so its centre is a mean and needn't be a level. Weight in a distant band can pull a mark far out, and the centre too.", "The shares of the highest filled and the lowest empty state are means over any states that are degenerate with them. Those within 0.3 eV can differ, since a flatter band nearby can outweigh that state.", "The rest of the states lies in shells that aren't named, such as most elements' outer s, or in no orbital, as between the atoms. Most metals' empty p shells aren't projected on, so their neighbours' counts and shares take in part of that weight.", "These states are calculated without spin–orbit coupling, which would split Au 5d, Ir 5d and Se 4p."], "caution": "The crystal's structure or ground state is in some doubt; see the notes after the results.", "structure": {"cell": {"a": 4.908, "b": 3.737, "c": 7.24, "beta": 91.61}, "sites": [["Au", "1a", 0, 0, 0], ["Ir", "1f", 0, 0.5, 0.5], ["Se", "2m", 0.2975, 0, 0.3967], ["Se", "2n", 0.208, 0.5, 0.8182]], "relaxed_in": "r²SCAN", "starting_structure": "a calculated one from the Alexandria database"}, "values": {"filled_shells": {"Au 5d": {"electrons_per_atom": 9.3, "centre_eV": -4.81, "lower_mark_eV": -6.5, "upper_mark_eV": -3.0}, "Ir 5d": {"electrons_per_atom": 7.7, "centre_eV": -3.03, "lower_mark_eV": -5.6, "upper_mark_eV": -1.1}, "Se 4p": {"electrons_per_atom": 4.3, "centre_eV": -3.77, "lower_mark_eV": -6.6, "upper_mark_eV": -1.1}}, "shares_within_0.3_eV_of_the_valence_band_top_percent": {"Se 4p": 77, "Ir 5d": 16, "Au 5d": 3, "the rest": 5}, "shares_within_0.3_eV_of_the_conduction_band_bottom_percent": {"Se 4p": 60, "Au 5d": 18, "Ir 5d": 14, "the rest": 7}, "shares_of_the_highest_filled_state_percent": {"Se 4p": 93, "Au 5d": 4, "the rest": 3}, "shares_of_the_lowest_empty_state_percent": {"Se 4p": 57, "Au 5d": 20, "Ir 5d": 15, "the rest": 8}}, "ground_state": {"method": "r²SCAN", "program": "our DFT code", "energy_above_hull_meV_per_atom": 0, "magnetic_order": "none"}, "notes_on_the_results": {"notes": ["The remaining notes are on the crystal's structure and ground state.", "In r²SCAN, a gap as narrow as this crystal's is often half the real one, or less."]}, "run_times": {"this_property": ["Our DFT code, r²SCAN single point with density of states (6 atoms, 192 k-points, 1,440-point k-mesh for the density of states): 15 s on 16 vCPUs (AMD EPYC)."]}}